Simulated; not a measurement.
{"material": "amorphous Si₆₂B₃₈ oxide", "family": "silicate glasses and oxynitrides", "design": {"base": "Si", "second": "B", "second_percent": 38, "third": null, "third_percent": 0, "fourth": null, "fourth_percent": 0, "nitrogen": 0}, "nominal_atomic_percent": {"B": 13.52, "O": 64.41, "Si": 22.06}, "method": "One cell of this glass, which learned potentials quenched from the melt and DFT then relaxed. One cell's values scatter about the glass's. Springs kept the hot anions from pairing. So fast a quench leaves more disorder than a real glass has, and the composition may really crystallise or unmix. VASP then calculated the cells in r²SCAN+rVV10 at one k-point, without spin. A cell counts as relaxed if no force is over 0.15 eV/Å. A learned potential proposes how the ions follow a strain or a field, and directions in which it slides are pinned. That can leave one cell's modulus a fifth too high. The moduli are Voigt's averages, an upper bound. Neighbours are counted within 1.32 times the cation's usual distance to its three nearest anions, and their means are over the cations. The mean bond length averages each kind of bond's median. The formation energy is from the elements' crystals and molecules, whose runs had their own cutoff and k-meshes, with no correction. The electrons' responses are plain r²SCAN's. The spectrum is of independent electrons on a finer mesh, with the empty bands raised by HSE06's shift. Tauc's line is fitted where α is 30,000 to 200,000 per cm, and no gap is given where it ends well below the cells' lowest transitions. The index is at 633 nm, from ε∞ in a finite field, with that spectrum's dispersion.", "check_against_measurements": {"summary": "Against measurements on dense films and bulk glasses of oxides and oxynitrides, this method's mean error, and its root-mean-square error in a change, were: density 1% low and 5% (45 cases); Young's modulus 18% low and 21% (29 cases); index 1% high and 3% (34 cases); dielectric constant κ 3% low and 37% (76 cases); Tauc gap 13% low and 23% (31 cases, and 1 with no value). Over amorphous materials of all sorts, they were 1% high and 2% for 50 bond lengths, and 1% high and 13% for 53 coordination numbers. No formation energy or thermal conductivity was compared.", "properties": {"density": {"bar": "met", "least_change_taken_as_resolved": "12%"}, "Young's modulus": {"bar": "missed, with an error in a change of 21% (23% among films), against a bar of 11% and 64% for predicting no change", "least_change_taken_as_resolved": "26%"}, "refractive index": {"bar": "missed, with an error in a change of 4.1% among films, against a bar of 3.5% and 19% for predicting no change", "least_change_taken_as_resolved": "7%"}, "dielectric constant κ": {"bar": "missed, with an error in a change of 37% (45% among films), against a bar of 15% and 90% for predicting no change", "least_change_taken_as_resolved": "57%"}, "Tauc gap": {"bar": "missed, with an error in a change of 23%, against a bar of 9% and 39% for predicting no change", "least_change_taken_as_resolved": "26%"}, "mean bond length": {"bar": "missed, with an error in a change of 2.7% among films, against a bar of 2% and 22% for predicting no change", "least_change_taken_as_resolved": "4%"}, "mean coordination number": {"bar": "missed, with an error in a change of 13% (15% among films), against a bar of 10% and 69% for predicting no change", "least_change_taken_as_resolved": "17%"}}}, "atoms_in_the_cell": {"B": 14, "O": 67, "Si": 23}, "density_g_per_cm3": 2.102, "youngs_modulus_gpa": 49.109, "mean_coordination": 3.622, "mean_bond_length_angstrom": 1.541, "formation_energy_ev_per_atom": -2.809, "static_dielectric_constant": 3.575, "refractive_index": 1.462, "tauc_gap_ev": 8.224, "bulk_modulus_gpa": 24.34, "shear_modulus_gpa": 21.1, "electronic_dielectric_constant": 2.116, "hse06_gap_between_levels_at_gamma_ev": 7.505, "failures": [], "structure_from_the_learned_potential": {"cubic_cell_side_angstrom": 11.355, "positions_angstrom": {"B": [[7.28, 8.697, 3.983], [3.012, 1.015, 3.007], [6.213, 3.587, 3.147], [5.905, 4.521, 11.337], [7.915, 7.549, 10.532], [3.676, 3.388, 11.058], [2.674, 7.746, 5.738], [1.366, 6.348, 0.468], [5.497, 5.777, 2.2], [0.855, 0.114, 7.862], [0.889, 2.371, 6.716], [1.235, 2.99, 10.381], [0.63, 10.262, 5.537], [5.424, 2.696, 5.213]], "O": [[1.2, 1.41, 7.63], [1.881, 3.064, 6.083], [10.751, 9.937, 5.04], [5.493, 10.305, 9.937], [0.721, 10.567, 6.86], [3.771, 9.281, 3.275], [7.95, 1.859, 7.545], [8.097, 9.983, 0.542], [9.256, 4.024, 8.618], [8.465, 7.393, 0.424], [4.254, 3.346, 4.973], [6.616, 3.784, 7.84], [8.684, 7.491, 9.387], [3.142, 8.649, 6.663], [7.618, 0.553, 10.288], [7.647, 8.484, 2.681], [5.531, 1.883, 6.311], [9.259, 10.016, 9.457], [8.187, 9.166, 4.89], [3.539, 7.248, 4.804], [6.011, 4.934, 3.172], [8.97, 4.128, 1.787], [4.36, 1.161, 2.761], [8.752, 4.094, 6.144], [2.345, 6.921, 8.32], [10.145, 7.413, 5.031], [0.881, 9.698, 0.072], [10.038, 3.327, 4.086], [0.245, 4.134, 2.126], [1.35, 7.368, 5.774], [4.748, 8.083, 8.642], [3.652, 2.801, 0.949], [0.724, 2.06, 11.253], [2.298, 4.446, 3.796], [10.142, 8.997, 1.752], [2.634, 9.385, 9.297], [1.576, 6.094, 10.522], [0.691, 11.049, 9.155], [10.398, 1.874, 1.932], [2.354, 11.315, 2.461], [0.571, 6.352, 3.473], [4.89, 3.905, 10.621], [0.363, 3.613, 9.535], [7.237, 4.287, 11.046], [0.37, 7.211, 0.804], [6.003, 8.449, 4.403], [5.386, 0.98, 0.231], [6.137, 2.88, 1.958], [9.387, 2.652, 11.041], [1.254, 8.94, 2.539], [0.33, 8.283, 9.344], [11.194, 5.137, 5.671], [6.437, 2.886, 4.315], [9.515, 8.809, 7.132], [4.894, 6.941, 2.567], [5.542, 5.483, 0.88], [2.344, 1.83, 3.86], [10.932, 2.662, 6.477], [5.587, 1.392, 8.917], [1.756, 10.229, 4.768], [9.831, 5.122, 10.816], [2.563, 3.339, 10.277], [10.12, 0.211, 11.276], [2.121, 5.708, 1.419], [7.107, 9.191, 8.179], [6.601, 7.931, 10.445], [11.146, 5.896, 8.586]], "Si": [[2.692, 3.173, 4.7], [8.216, 3.495, 7.544], [3.214, 8.29, 8.241], [8.774, 4.089, 0.164], [1.104, 9.636, 9.823], [0.16, 6.574, 5.009], [10.496, 4.655, 9.402], [8.776, 10.884, 10.728], [4.582, 7.965, 3.773], [10.231, 3.374, 2.514], [4.927, 1.917, 1.452], [5.96, 8.893, 9.295], [0.98, 6.803, 9.175], [0.304, 8.746, 1.267], [8.674, 8.861, 8.484], [1.337, 5.153, 2.725], [10.542, 1.698, 0.323], [8.594, 8.695, 1.396], [2.284, 9.918, 3.257], [9.634, 8.861, 5.521], [10.242, 3.84, 5.587], [6.01, 0.464, 10.189], [6.321, 2.144, 7.695]]}}, "structure_relaxed_by_dft": {"cubic_cell_side_angstrom": 11.387, "positions_angstrom": {"B": [[7.297, 8.724, 3.998], [3.013, 1.012, 3.014], [6.223, 3.599, 3.154], [5.929, 4.547, 11.368], [7.933, 7.563, 10.573], [3.693, 3.4, 11.086], [2.68, 7.768, 5.759], [1.365, 6.359, 0.466], [5.507, 5.799, 2.204], [0.858, 0.123, 7.886], [0.891, 2.391, 6.739], [1.242, 3.001, 10.412], [0.628, 10.287, 5.558], [5.439, 2.714, 5.226]], "O": [[1.179, 1.428, 7.659], [1.892, 3.067, 6.096], [10.766, 9.969, 5.081], [5.527, 10.336, 9.969], [0.745, 10.616, 6.873], [3.764, 9.295, 3.283], [7.977, 1.868, 7.55], [8.133, 10.001, 0.53], [9.302, 4.015, 8.64], [8.472, 7.411, 0.441], [4.26, 3.344, 4.966], [6.654, 3.798, 7.878], [8.719, 7.507, 9.434], [3.141, 8.672, 6.691], [7.656, 0.543, 10.308], [7.668, 8.536, 2.691], [5.543, 1.919, 6.34], [9.302, 10.029, 9.489], [8.208, 9.168, 4.917], [3.556, 7.275, 4.827], [6.015, 4.948, 3.175], [8.992, 4.139, 1.793], [4.358, 1.156, 2.746], [8.78, 4.117, 6.166], [2.352, 6.941, 8.344], [10.184, 7.441, 5.043], [0.863, 9.703, 0.06], [10.066, 3.345, 4.097], [0.228, 4.161, 2.131], [1.356, 7.386, 5.788], [4.759, 8.119, 8.669], [3.67, 2.809, 0.945], [0.721, 2.07, 11.281], [2.29, 4.447, 3.801], [10.165, 9.006, 1.754], [2.63, 9.399, 9.327], [1.568, 6.12, 10.544], [0.691, 11.073, 9.176], [10.434, 1.887, 1.941], [2.344, 11.34, 2.478], [0.586, 6.375, 3.481], [4.909, 3.924, 10.662], [0.367, 3.631, 9.571], [7.264, 4.307, 11.082], [0.368, 7.219, 0.814], [6.012, 8.479, 4.402], [5.423, 1.001, 0.221], [6.145, 2.884, 1.966], [9.412, 2.662, 11.085], [1.257, 8.963, 2.529], [0.325, 8.304, 9.348], [11.224, 5.158, 5.675], [6.453, 2.905, 4.328], [9.542, 8.808, 7.161], [4.895, 6.958, 2.578], [5.573, 5.51, 0.882], [2.353, 1.835, 3.866], [10.965, 2.69, 6.489], [5.628, 1.393, 8.939], [1.747, 10.228, 4.776], [9.855, 5.135, 10.84], [2.575, 3.349, 10.306], [10.151, 0.219, 11.309], [2.121, 5.709, 1.415], [7.142, 9.205, 8.222], [6.618, 7.945, 10.472], [11.177, 5.907, 8.603]], "Si": [[2.696, 3.179, 4.709], [8.252, 3.505, 7.566], [3.221, 8.312, 8.267], [8.8, 4.105, 0.168], [1.096, 9.657, 9.842], [0.166, 6.597, 5.016], [10.529, 4.668, 9.427], [8.815, 10.908, 10.754], [4.59, 7.987, 3.782], [10.255, 3.388, 2.523], [4.942, 1.92, 1.451], [5.979, 8.916, 9.327], [0.98, 6.82, 9.19], [0.295, 8.757, 1.267], [8.712, 8.87, 8.519], [1.337, 5.166, 2.729], [10.573, 1.705, 0.329], [8.612, 8.718, 1.404], [2.278, 9.937, 3.265], [9.657, 8.88, 5.548], [10.269, 3.862, 5.598], [6.045, 0.467, 10.214], [6.347, 2.161, 7.717]]}}, "run_times": ["melt and quench on the learned potential PET-MAD-S 1.6 (with VASP's single points, to correct its pressure), 6 runs (101 to 104 atoms): 5,650 to 7,443 s each on 4 vCPUs (AMD EPYC).", "r²SCAN+rVV10 relaxation in VASP, 6 runs (101 to 104 atoms): 232 to 429 s each on 16 vCPUs (AMD EPYC, Intel Xeon).", "r²SCAN response to a field in VASP, 4 runs (101 to 104 atoms): 1,129 to 1,449 s each on 16 vCPUs (AMD EPYC).", "r²SCAN response to a field in VASP (again, by damped steps, as the Born charges had missed their sum rule), 4 runs (101 to 104 atoms): 959 to 2,070 s each on 16 vCPUs (AMD EPYC, Intel Xeon).", "r²SCAN+rVV10 force constants in VASP, 4 runs (101 to 104 atoms): 422 to 773 s each on 16 vCPUs (AMD EPYC, Intel Xeon).", "r²SCAN+rVV10 elastic constants in VASP, 6 runs (101 to 104 atoms): 752 to 1,193 s each on 16 vCPUs (AMD EPYC).", "HSE06 levels in VASP, 4 runs (101 to 104 atoms): 120 to 221 s each on 16 vCPUs (AMD EPYC, Intel Xeon).", "r²SCAN optical spectrum in VASP, 4 runs (101 to 104 atoms): 351 to 750 s each on 16 vCPUs (AMD EPYC, Intel Xeon)."]}